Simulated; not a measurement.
{"material": "amorphous SiO₂/largely crystalline HfO₂ with an oxide layer of 50% Ag and 50% Tl", "family": "dipole layers between amorphous silica and largely crystalline hafnia", "design": {"dopant": "Ag", "codopant": "Tl", "share": 50}, "added_cations_1e14_per_cm2": {"Ag": 3.63, "Tl": 3.63}, "method": "Learned potentials made this structure. NEP89 quenched the two films, and PET-MAD relaxed them, and then, with every mass set to 25 u, melted the middle of the stack at 5000 K, held it at 3200 K for 4.5 ps, cooled it to 1400 K in 9 ps and then to 100 K, and relaxed it. r²SCAN at 500 eV (PAW, Γ point, dipole correction) then relaxed it for up to 12 steps, towards 0.12 eV/Å. Atoms tagged 0 stayed where the potentials put them, and those tagged 2 moved as one body. The undoped stacks' and crystalline oxides' values were calculated beforehand in the DFT code, with the same PAW files. A threshold shift is the vacuum step of a blank, which is the same stack with a layer of HfO₂, less this stack's.", "check_against_measurements": "This method missed its check: for six elements, differences between mean shifts were 0.32 V off, where 0.25 was allowed and predicting no change gives 0.44. That supports a large change's direction, and not its size. The other quantities are unchecked. No measured shift was compared for Ag. No measured shift was compared for Tl.", "limits": "There is no silicon channel, gate metal or fixed charge, and the layer was put at the interface by hand. The potentials have no explicit long-range electrostatics. PET-MAD's energies favour large dipoles more than r²SCAN's do, so it probably exaggerates differences between layers. The slab's free faces can set its gap. The melt's height is fixed by an assumed volume for each oxide, which the added thickness mostly repeats.", "note": "This is one small glass. Its step scatters from glass to glass by 0.6 to 1.2 V, depending on the layer, so only the mean of many is a prediction. A state's shares are as the DFT code divides it among the atoms, and another division would give other shares.", "zero_of_the_shifts": "The blank only adds HfO₂ to HfO₂, which should shift nothing, yet its vacuum step lies 0.26 ± 0.05 V from that of the stack with no layer, for an unknown cause. So the zero of these shifts is unsure by about that much, and those from the blank were mostly more negative than the measured ones.", "threshold_shift_of_all_cells_V": {"mean": -0.949, "standard_error": 0.081, "cells": 123, "mean_from_the_stack_with_no_layer": -0.672}, "r2SCAN": {"vacuum_step_hafnia_less_silica_eV": -0.958, "slab_gap_eV": 1.965, "highest_filled_state_shares": {"O": 0.57, "Si": 0.0, "Hf": 0.04, "Ag": 0.27, "Tl": 0.13}, "lowest_empty_state_shares": {"O": 0.33, "Si": 0.02, "Hf": 0.02, "Ag": 0.58, "Tl": 0.05}, "threshold_shift_V": -0.722, "largest_force_left_eV_per_angstrom": 1.632, "dopants": {"Ag": {"effective_coordination_number": 2.9, "oxygen_bond_angstrom": 2.394, "share_of_its_oxygens_on_Si": 0.58, "share_of_its_oxygens_on_Hf": 0.5}, "Tl": {"effective_coordination_number": 2.96, "oxygen_bond_angstrom": 2.535, "share_of_its_oxygens_on_Si": 0.17, "share_of_its_oxygens_on_Hf": 0.83}}, "Si_O_Si_bridges": 44, "oxygens_on_one_Si": 8, "O_O_bonds": 0}, "structure_from_the_learned_potentials": {"cell_angstrom": [10.5, 10.5, 29.0], "elements": "O O Si O O Si O Si Si O O O Si O O O O O O O O O O Si O O O O O Si Si O Si Si O O O O Si O O O O Si Si O Si Si Si O O Si Si O Si O O O Si O O O Si O Si O O Si O O O Si O O Hf O O O Hf O Hf O O O O O O Hf O O Hf O O O O O Hf O Hf O Hf O Hf O Hf Hf O Hf Hf Hf O Hf O O Hf O O Hf O Hf O Hf O O O O O O O O Hf Hf O Hf O O O O Hf O Hf O O O Ag Ag O Tl Tl O Tl Ag O O Tl Ag", "tags": "101110010000011110111100011001100101111000100010100000101101001000011010121221211211122112111121122211222212222121212122112212211112111222211212111111111111", "positions_angstrom": [[6.489, 6.971, 11.04], [4.267, 9.809, 8.811], [1.225, 0.835, 11.614], [7.914, 0.547, 12.981], [2.055, 1.386, 12.934], [1.011, 0.326, 6.764], [6.202, 9.382, 6.891], [7.976, 2.179, 13.147], [4.406, 6.244, 7.233], [1.91, 1.123, 5.662], [3.037, 5.492, 7.623], [6.726, 3.792, 5.203], [10.164, 8.204, 6.651], [1.113, 6.42, 10.002], [8.095, 9.113, 11.375], [10.45, 10.389, 11.993], [8.096, 2.763, 11.664], [7.624, 4.59, 7.621], [2.558, 8.279, 9.687], [5.624, 4.951, 15.018], [1.507, 3.545, 14.497], [2.414, 0.132, 10.677], [8.337, 10.475, 7.881], [10.288, 6.881, 9.193], [7.386, 8.302, 8.93], [1.936, 3.858, 9.357], [6.614, 2.803, 13.808], [5.408, 3.419, 7.485], [9.9, 5.67, 8.187], [2.343, 7.129, 10.802], [5.145, 6.347, 11.777], [10.489, 1.35, 7.469], [3.357, 1.663, 6.189], [1.047, 3.628, 10.72], [8.288, 2.269, 6.549], [2.195, 3.798, 11.921], [10.242, 4.434, 10.979], [4.018, 3.116, 13.725], [7.721, 7.836, 10.429], [9.252, 4.658, 5.699], [2.946, 2.609, 7.47], [0.332, 9.541, 6.038], [1.861, 7.619, 12.236], [2.288, 4.052, 7.798], [7.985, 3.82, 6.231], [8.599, 2.178, 9.185], [7.381, 2.409, 10.268], [4.647, 9.438, 7.27], [2.71, 9.787, 9.303], [0.233, 6.815, 6.016], [1.908, 10.267, 7.988], [6.268, 4.406, 8.474], [8.918, 1.454, 7.788], [4.84, 5.424, 5.867], [2.443, 2.99, 13.307], [10.433, 8.205, 8.265], [3.798, 6.329, 10.86], [6.537, 3.793, 9.903], [7.622, 9.087, 7.544], [9.115, 7.016, 10.326], [4.16, 0.255, 6.417], [5.475, 5.844, 8.441], [8.988, 9.873, 12.53], [4.175, 7.852, 7.023], [10.364, 5.351, 6.654], [8.543, 8.26, 6.492], [1.026, 4.237, 6.797], [5.431, 3.95, 13.737], [5.503, 4.867, 12.38], [4.233, 2.712, 5.273], [6.248, 1.27, 10.352], [5.255, 3.833, 5.888], [9.16, 8.945, 13.814], [6.762, 0.751, 23.737], [9.432, 0.863, 18.12], [6.765, 4.25, 23.747], [1.511, 0.748, 23.737], [8.841, 4.403, 15.914], [2.806, 9.491, 23.368], [5.399, 7.687, 20.127], [1.435, 5.872, 19.639], [9.532, 2.498, 21.978], [7.879, 0.392, 19.332], [9.318, 2.395, 13.978], [8.711, 2.627, 18.836], [9.203, 7.75, 23.789], [6.81, 5.997, 21.785], [9.504, 7.411, 18.249], [5.541, 0.83, 20.116], [6.807, 9.5, 21.78], [6.781, 6.155, 19.654], [10.274, 9.405, 18.299], [0.571, 6.235, 17.903], [0.429, 0.802, 19.953], [6.811, 2.507, 21.783], [3.892, 7.503, 16.223], [5.381, 7.247, 14.998], [1.559, 5.994, 21.785], [2.809, 2.494, 23.371], [6.763, 7.752, 23.738], [1.206, 9.458, 19.661], [0.55, 4.239, 20.16], [8.058, 9.497, 23.363], [4.279, 9.493, 21.978], [0.145, 0.748, 22.263], [8.059, 2.496, 23.367], [5.612, 9.142, 17.91], [8.059, 5.997, 23.37], [2.807, 5.992, 23.372], [0.144, 7.747, 22.264], [3.952, 7.744, 23.795], [7.13, 4.942, 16.746], [3.957, 4.243, 23.797], [0.143, 1.881, 16.853], [5.393, 7.745, 22.267], [5.721, 6.096, 17.937], [4.281, 5.995, 21.984], [10.278, 3.165, 15.478], [1.51, 7.744, 23.74], [0.148, 4.248, 22.268], [8.249, 5.671, 18.336], [6.516, 9.536, 19.631], [9.203, 0.745, 23.788], [9.53, 9.498, 21.972], [2.804, 8.92, 18.756], [3.951, 0.739, 23.79], [1.561, 2.504, 21.784], [6.028, 4.254, 20.158], [9.467, 7.827, 16.366], [7.922, 7.943, 19.499], [8.066, 8.902, 15.486], [5.398, 4.247, 22.271], [4.845, 7.303, 13.052], [6.914, 2.425, 19.516], [6.126, 9.096, 14.739], [4.283, 2.497, 21.984], [1.557, 9.495, 21.781], [9.206, 4.246, 23.791], [5.392, 0.745, 22.265], [0.36, 7.637, 20.128], [4.242, 7.621, 18.202], [1.514, 4.247, 23.745], [3.258, 5.956, 18.984], [9.531, 5.997, 21.981], [5.799, 10.248, 11.965], [3.245, 9.141, 12.997], [8.284, 0.04, 16.572], [5.4, 0.597, 16.347], [9.984, 5.84, 12.722], [6.337, 3.258, 17.675], [1.204, 7.15, 15.441], [4.246, 2.041, 9.651], [7.153, 6.936, 15.798], [0.689, 2.024, 10.709], [2.054, 2.502, 19.456], [4.249, 3.941, 18.497]]}, "structure_after_r2SCAN": {"cell_angstrom": [10.5, 10.5, 29.0], "elements": "O O Si O O Si O Si Si O O O Si O O O O O O O O O O Si O O O O O Si Si O Si Si O O O O Si O O O O Si Si O Si Si Si O O Si Si O Si O O O Si O O O Si O Si O O Si O O O Si O O Hf O O O Hf O Hf O O O O O O Hf O O Hf O O O O O Hf O Hf O Hf O Hf O Hf Hf O Hf Hf Hf O Hf O O Hf O O Hf O Hf O Hf O O O O O O O O Hf Hf O Hf O O O O Hf O Hf O O O Ag Ag O Tl Tl O Tl Ag O O Tl Ag", "tags": "101110010000011110111100011001100101111000100010100000101101001000011010121221211211122112111121122211222212222121212122112212211112111222211212111111111111", "positions_angstrom": [[6.556, 7.067, 11.072], [4.267, 9.809, 8.811], [1.324, 0.972, 11.596], [8.216, 0.754, 12.882], [2.194, 1.452, 12.925], [1.011, 0.326, 6.764], [6.202, 9.382, 6.891], [8.226, 2.379, 13.053], [4.406, 6.244, 7.233], [1.91, 1.123, 5.662], [3.037, 5.492, 7.623], [6.726, 3.792, 5.203], [10.164, 8.204, 6.651], [1.227, 6.564, 9.83], [8.212, 9.206, 11.329], [10.634, 10.394, 11.904], [8.299, 3.02, 11.593], [7.624, 4.59, 7.621], [2.504, 8.592, 10.063], [5.812, 5.122, 14.866], [1.784, 3.758, 14.333], [2.458, 0.484, 10.532], [8.337, 10.475, 7.881], [10.288, 6.881, 9.193], [7.386, 8.302, 8.93], [1.85, 3.891, 9.321], [6.834, 2.952, 13.721], [5.408, 3.419, 7.485], [9.9, 5.67, 8.187], [2.358, 7.194, 10.819], [5.167, 6.426, 11.696], [10.489, 1.35, 7.469], [3.357, 1.663, 6.189], [1.175, 3.75, 10.777], [8.288, 2.269, 6.549], [2.549, 3.73, 11.749], [10.588, 4.719, 11.247], [4.261, 3.125, 13.672], [7.784, 7.912, 10.435], [9.252, 4.658, 5.699], [2.946, 2.609, 7.47], [0.332, 9.541, 6.038], [1.89, 7.392, 12.323], [2.288, 4.052, 7.798], [7.985, 3.82, 6.231], [8.599, 2.178, 9.185], [7.449, 2.434, 10.341], [4.647, 9.438, 7.27], [2.73, 9.922, 9.337], [0.233, 6.815, 6.016], [1.908, 10.267, 7.988], [6.268, 4.406, 8.474], [8.918, 1.454, 7.788], [4.84, 5.424, 5.867], [2.691, 3.039, 13.228], [10.433, 8.205, 8.265], [3.86, 6.439, 10.724], [6.532, 3.749, 9.888], [7.622, 9.087, 7.544], [9.156, 7.041, 10.346], [4.16, 0.255, 6.417], [5.475, 5.844, 8.441], [9.142, 9.976, 12.442], [4.175, 7.852, 7.023], [10.364, 5.351, 6.654], [8.543, 8.26, 6.492], [1.026, 4.237, 6.797], [5.613, 4.063, 13.644], [5.557, 4.922, 12.251], [4.233, 2.712, 5.273], [6.394, 1.288, 10.729], [5.255, 3.833, 5.888], [9.286, 9.115, 13.773], [7.187, 0.989, 23.535], [9.798, 1.05, 17.927], [7.19, 4.488, 23.545], [1.936, 0.987, 23.536], [9.15, 4.601, 15.835], [3.231, 9.729, 23.167], [5.781, 7.949, 19.923], [1.84, 6.14, 19.438], [9.957, 2.737, 21.776], [8.323, 0.597, 19.242], [9.528, 2.649, 13.923], [9.06, 2.822, 18.611], [9.628, 7.989, 23.588], [7.235, 6.235, 21.584], [9.866, 7.641, 18.102], [5.943, 1.05, 19.877], [7.232, 9.739, 21.578], [7.147, 6.385, 19.471], [10.705, 9.624, 18.067], [0.948, 6.496, 17.696], [0.847, 1.032, 19.746], [7.236, 2.745, 21.582], [4.142, 7.722, 16.083], [5.568, 7.379, 14.833], [1.984, 6.233, 21.584], [3.234, 2.733, 23.169], [7.188, 7.99, 23.537], [1.622, 9.7, 19.459], [0.943, 4.504, 19.93], [8.483, 9.735, 23.162], [4.704, 9.731, 21.776], [0.57, 0.987, 22.062], [8.484, 2.735, 23.166], [6.126, 9.299, 17.636], [8.484, 6.236, 23.169], [3.232, 6.23, 23.171], [0.569, 7.986, 22.063], [4.377, 7.983, 23.594], [7.423, 5.197, 16.589], [4.382, 4.481, 23.596], [0.458, 2.026, 16.63], [5.818, 7.983, 22.066], [6.061, 6.323, 17.77], [4.706, 6.233, 21.783], [10.59, 3.406, 15.349], [1.936, 7.982, 23.539], [0.573, 4.486, 22.066], [8.595, 5.92, 18.137], [6.941, 9.754, 19.428], [9.628, 0.983, 23.587], [9.955, 9.737, 21.77], [3.278, 9.266, 18.599], [4.376, 0.978, 23.589], [1.986, 2.743, 21.582], [6.434, 4.48, 19.957], [9.662, 8.076, 16.256], [8.329, 8.167, 19.375], [8.198, 9.096, 15.436], [5.823, 4.485, 22.07], [4.821, 7.306, 12.996], [7.286, 2.647, 19.34], [6.297, 9.271, 14.455], [4.709, 2.735, 21.782], [1.982, 9.734, 21.58], [9.632, 4.484, 23.589], [5.818, 0.983, 22.064], [0.764, 7.886, 19.928], [4.615, 7.867, 18.043], [1.939, 4.486, 23.544], [3.651, 6.203, 18.788], [9.956, 6.236, 21.78], [5.906, 10.377, 12.592], [3.101, 9.093, 13.139], [8.49, 0.286, 16.444], [5.728, 0.974, 16.283], [10.043, 6.102, 12.928], [6.666, 3.478, 17.484], [1.504, 7.677, 15.456], [4.423, 2.272, 10.329], [7.379, 7.109, 15.566], [0.627, 2.221, 10.922], [2.356, 2.778, 19.218], [4.555, 4.102, 18.239]]}, "run_times": ["melt and quench of 2 cells with the learned potential PET-MAD, 64 runs (156 atoms): 1,989 to 6,281 s each on 4 vCPUs (AMD EPYC, Intel Xeon).", "r²SCAN relaxation, 124 runs (156 atoms): 122 to 889 s each on 16 vCPUs (AMD EPYC, Intel Xeon).", "HSE06 single point, 4 runs (156 atoms): 450 to 810 s each on 16 vCPUs (AMD EPYC, Intel Xeon)."]}